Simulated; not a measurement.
{"formula": "CsWCl6", "space_group": "R-3", "property": "relaxed structure and formation energy", "method": {"name": "r²SCAN+U+rVV10 (U = 3 eV on W)", "program": "dft", "known_error": "On oxides and halides with a U in our tests, it missed measured formation enthalpies by 0.03 eV per atom and volumes by 2% on average. Its competing phases and elements may have used any of our builds. Put on one zero, their energies agreed within 0.13 meV per atom in nine of ten, but about one magnetic run in fifty ended in another state."}, "notes": ["A learned potential took the relaxation's first steps, and DFT finished it. No distortion of lower symmetry was looked for, except any that an order of spins or orbitals brings, so the crystal may be unstable against one.", "The values with spin–orbit coupling rest on a further run, with no atom moved and the spins started along c. All the others leave it out.", "The hull is built from a list of measured and predicted phases of these elements, in the same method. Most of those were relaxed by a learned potential and then loosely by DFT, which in a few left the potential's cell as it was.", "The energies of the metals with a U, and of O₂, F₂ and Cl₂, each have a shift that is fitted to measured formation enthalpies.", "The formation energy is relative to bcc Cs, W's fitted energy and Cl₂'s fitted energy.", "Its gap is called direct or indirect in the zone of the magnetic cell, which is twice as large as the crystal's primitive cell and folds its bands.", "The formation energy isn't corrected for spin–orbit coupling.", "The magnetic orders were compared without spin–orbit coupling, which is strong on W, and can change which is lowest.", "r²SCAN+U+rVV10 can choose the wrong magnetic order, or give one to a crystal that really has none.", "A U can give moments to a compound with one d electron that really has none, as it does the metal SrVO₃, and VO₂, whose ions really pair.", "With a U, an order of the d orbitals can distort a crystal far more than it really does."], "caution": "Some of these results are doubtful; see the notes after them.", "values": {"formation_energy_eV_per_atom": -1.37, "energy_above_hull_meV_per_atom": 8, "band_gap_eV": 1.47, "gap_is_direct": false, "least_direct_gap_eV": 1.5, "density_g_per_cm3": 3.95, "volume_Å3_per_atom": 27.83, "magnetic_order": "antiferromagnetic", "kind_of_order_is_decided_in_this_method": true, "net_moment_μB_per_formula_unit": 0.0, "band_gap_with_spin_orbit_eV": 1.29, "dimensions_of_bonding": 3, "is_polar": false, "nearest_neighbours_Å": {"W–Cl": 2.34, "Cs–Cl": 3.6}, "neighbours": {"Cs": "12 Cl (6 at 3.60 and 6 at 3.64 Å) [CsCl₁₂ cuboctahedron]", "W": "6 Cl at 2.34 Å [WCl₆ octahedron]", "Cl": "1 W at 2.34 Å and 2 Cs at 3.60 and 3.64 Å"}, "lowest_mixture_of_other_formulas": [{"formula": "Cs2WCl6", "space_group": "Fm-3m", "share_of_atoms": 0.562, "formation_energy_eV_per_atom": -1.737, "structure_is_from": "the Materials Project"}, {"formula": "WCl6", "space_group": "R-3", "share_of_atoms": 0.438, "formation_energy_eV_per_atom": -0.898, "structure_is_from": "the Materials Project"}], "energy_above_that_mixture_meV_per_atom": 0}, "measured": ["Measured on CsWCl6 (C2/c): density 3.82 g/cm³ (single crystal).", "Measured on CsWCl6 (C2/c): volume 28.68 Å³/atom (diffraction)."], "structure": {"cell": {"a": 9.378, "c": 8.769}, "sites": [["Cs", "3a", 0, 0, 0], ["W", "3b", 0, 0, 0.5], ["Cl", "18f", 0.0507, 0.225, 0.6532]], "relaxed_in": "r²SCAN+U+rVV10 (U = 3 eV on W)", "before_relaxation": {"source": "a calculated one from the Alexandria database", "space_group": "R-3m", "cell": {"a": 6.987, "c": 19.129}, "sites": [["Cs", "3a", 0, 0, 0], ["W", "3b", 0, 0, 0.5], ["Cl", "18h", 0.1584, 0.8416, 0.4293]]}}, "notes_on_the_results": {"notes": ["The crystal's relaxation began in space group R-3m with 8 atoms in the primitive cell, and didn't keep that symmetry.", "The crystal lies 8 meV per atom above another structure of this formula, a measured one (COD 1527332) in space group C2/c. That structure has a formation energy of −1.378 eV per atom and 27.9 Å³ per atom, and is listed with 16 atoms in its primitive cell. On its own mesh of k-points, that structure's gap is 1.3 eV in r²SCAN+U+rVV10 (a full calculation may find another magnetic order, and a gap that differs by about 1 eV).", "Occupations of the d shells' natural orbitals, out of 1 for each spin, with U = 3 eV on W: W, majority 0.98, 0.45 × 2, 0.32, 0.31 and minority 0.43, 0.42, 0.27 × 2, 0.21.", "The electrons with a U may settle in several states, and this is the lowest that a search found in this cell. The orbitals with a U have less symmetry than the starting structure, and the atoms were free to follow.", "The gap in r²SCAN+U+rVV10 may be too narrow, but a U on Mo or W can also open a gap in a crystal that is really a metal."]}, "run_times": {"relaxation_and_ground_state": ["The learned potential PET-MAD, first guess at the structure, which DFT may not use (8 atoms): 16 s on 4 vCPUs (AMD EPYC).", "r²SCAN+U+rVV10 single point, 4 runs (8 atoms, spin-polarised): from 27 s (108 k-points, light settings) to 64 s (50 k-points) on 4 vCPUs (Intel Xeon), summing to 2.5 min.", "r²SCAN+U+rVV10 single point (16 atoms, 49 k-points, spin-polarised, light settings): 30 s on 16 vCPUs (Intel Xeon).", "r²SCAN+U+rVV10 search for the lowest filling of the orbitals, 3 runs (spin-polarised, light settings): from 69 s (16 atoms, 8 k-points) to 4.5 min (8 atoms, 12 k-points) on 4 vCPUs (Intel Xeon), summing to 9.5 min.", "r²SCAN+U+rVV10 single point, 13 runs: from 9 s (8 atoms, 36 k-points, spin-polarised, light settings) to 42 s (8 atoms, 48 k-points, spin-polarised) on 4 vCPUs (Intel Xeon), summing to 4.7 min.", "r²SCAN+U+rVV10 single point, 5 runs (16 atoms, spin-polarised, light settings): from 7 s (24 k-points) to 34 s (64 k-points) on 16 vCPUs (Intel Xeon), summing to 89 s.", "r²SCAN+U+rVV10 relaxation, 7 runs (spin-polarised): from 10 s (8 atoms, 75 k-points, 2 steps) to 80 s (8 atoms, 48 k-points, 22 steps) on 16 vCPUs, summing to 3.8 min.", "r²SCAN+U+rVV10 single point with band energies, 4 runs (16 atoms, spin-polarised): from 10 s (3×3×3 k-mesh, bands at 11 k-points) to 97 s (105 k-points, bands at 125 k-points) on 16 vCPUs (Intel Xeon), summing to 3.1 min.", "r²SCAN+U+rVV10+SOC single point with band energies, 2 runs (16 atoms, 3×3×3 k-mesh): 45 s (with a search for the band edges over many further k-points) and 61 s (bands at 11 k-points) on 16 vCPUs (Intel Xeon).", "Together these used 4.0 vCPU-hours."]}}